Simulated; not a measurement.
{"formula": "Ti2Co2Zn", "space_group": "P4/mbm", "property": "orbital make-up of the electronic states", "method": {"name": "r²SCAN, with Löwdin's projections of the states", "program": "our DFT code", "known_error": "In our tests on 61 crystals, our DFT code and VASP agreed within 0.05 eV on a centre and 1 point on a share nine times in ten, but another choice of orbitals often changes a share by 10 to 60% of itself, and typically moves a centre by 0.1 eV, or by 0.3 for an early metal's d and 0.7 for a metal's p."}, "notes": ["Our DFT code projects the states on free atoms' orbitals, made orthogonal by Löwdin's method, and our own script averages over energy, so counts and shares are approximate.", "A shell's centre is the mean energy of the middle 80% of its filled states, over all its element's atoms, and its marks are the means around their 10% and 90% points. Its count includes its share of the bonds, so a formally empty shell has one too.", "In our tests against measurement (in arXiv:1505.05245 and arXiv:2007.11150), r²SCAN put the d states of Zn and Cd 1.6 to 3.2 eV too high.", "Energies are from the Fermi level, and states are counted down to −12 eV, or −17 for Ti 3d and Zn 3d. A shell may have gaps between its marks, so its centre is a mean and needn't be a level. Weight in a distant band can pull a mark far out, and the centre too.", "Densities of states are of both spins, and are converged to about 5%, except beside narrow peaks and in dips. Those at the Fermi level are averaged over about 0.1 eV, so beside a steep edge they take in its tail.", "The rest of the states lies in shells that aren't named, such as most elements' outer s, or in no orbital, as between the atoms. Most metals' empty p shells aren't projected on, so their neighbours' counts and shares take in part of that weight.", "The remaining notes are on the crystal's structure and ground state.", "r²SCAN puts the magnetic metals Cr, Fe and Co too low in energy beside many of their compounds, so one that has been made can seem unstable, most of all where that element is among its competing phases.", "r²SCAN can give a metal moments that are too large, or that the real one lacks, and can choose the wrong order."], "values": {"filled_shells": {"Ti 3d": {"electrons_per_atom": 3.0, "centre_eV": -2.1, "lower_mark_eV": -4.0, "upper_mark_eV": -0.4}, "Co 3d": {"electrons_per_atom": 7.9, "centre_eV": -2.03, "lower_mark_eV": -3.4, "upper_mark_eV": -0.9}, "Zn 3d": {"electrons_per_atom": 9.9, "centre_eV": -7.31, "lower_mark_eV": -7.5, "upper_mark_eV": -7.1}}, "states_at_the_fermi_level_per_eV_per_atom": 0.86, "mean_states_per_eV_per_atom_in_ranges_from_the_fermi_level": {"−1.5 to 0 eV": 1.03, "−0.3 to 0 eV": 0.72, "0 to 0.3 eV": 0.9, "0 to 1.5 eV": 0.74}, "shares_at_the_fermi_level_percent": {"Ti 3d": 49, "Co 3d": 30, "the rest": 21}, "states_at_the_fermi_level_per_eV_per_atom_of_its_element": {"Ti 3d": 1.07, "Co 3d": 0.64, "Zn 3d": 0.018}}, "structure": {"cell": {"a": 6.807, "c": 2.908}, "sites": [["Ti", "4g", 0.1623, 0.6623, 0], ["Co", "4h", 0.3635, 0.8635, 0.5], ["Zn", "2b", 0, 0, 0.5]], "relaxed_in": "r²SCAN", "starting_structure": "a calculated one from the Alexandria database"}, "ground_state": {"method": "r²SCAN", "program": "our DFT code", "energy_above_hull_meV_per_atom": 143, "magnetic_order": "antiferromagnetic"}, "notes_on_the_results": {"notes": ["Within 1.5 eV of the Fermi level the density of states, per eV and atom and averaged over about 0.1 eV, is highest (1.68) at −1.15 eV. Within 1.5 eV of the Fermi level it is lowest (0.38) at +0.75 eV."]}, "run_times": {"this_property": ["Our DFT code, r²SCAN single point with density of states (10 atoms, 300 k-points, 2,300-point k-mesh for the density of states, spin-polarised): 80 s on 16 vCPUs (AMD EPYC)."]}}